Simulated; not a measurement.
{"formula": "YCl3", "space_group": "C2/m", "property": "relaxed structure and ground state", "method": {"name": "r²SCAN0", "program": "dft", "in_general": "The crystal is relaxed with density functional theory in a plane-wave PAW code, using r²SCAN0, a hybrid of r²SCAN with a quarter of exact exchange, with spin. DFT starts from a learned potential's guess (PET-MAD or PET-OMat) where that lies near the starting structure, and from the starting structure too where the guess goes far. A few collinear magnetic orders are tried wherever a moment survives, and the relaxation keeps the starting symmetry unless such an order lowers it. All this is at 0 K, for perfectly ordered crystals, without zero-point energy, spin–orbit coupling, a Hubbard U or long-range dispersion forces. Here r²SCAN relaxes each crystal first and searches its magnetic orders. r²SCAN0 then relaxes it again on a coarser k-mesh, and its energy is corrected to the usual mesh by the change that r²SCAN shows between the two. In HSE06, where we tested it, that leaves an error of about 2 meV per atom in an insulator, and up to 20 in a metal. Where both functionals give a crystal no moments and a gap of over 0.15 eV, and r²SCAN shows that the coarser mesh displaces its structure, that is corrected in the same way."}, "structure": {"cell": {"a": 6.932, "b": 11.967, "c": 6.589, "beta": 109.86}, "sites": [["Y", "4g", 0, 0.1665, 0], ["Cl", "4i", 0.2062, 0, 0.24], ["Cl", "8j", 0.2402, 0.1833, 0.7639]], "relaxed_in": "r²SCAN0", "starting_structure": "a measured one from the Crystallography Open Database", "before_relaxation": {"space_group": "C2/m", "cell": {"a": 6.92, "b": 11.94, "c": 6.44, "beta": 111}, "sites": [["Y", "4g", 0, 0.166, 0], ["Cl", "4i", 0.211, 0, 0.247], ["Cl", "8j", 0.229, 0.179, 0.76]]}}, "values": {"volume_Å3_per_atom": 32.13, "density_g_per_cm3": 2.52, "formation_energy_eV_per_atom": -2.689, "band_gap_eV": 7.31, "least_direct_gap_eV": 7.41, "magnetic_order": "none"}, "measured": ["Measured at an unlisted temperature: a = 6.920 Å, b = 11.940 Å, c = 6.440 Å and β = 111.00° (Templeton and Carter, Journal of Physical Chemistry 58, 940, 1954; COD 1528118). The relaxed volume is 3.5% larger. In the measured cell, the relaxed fractional coordinates put every atom within 0.09 Å of its measured place."], "notes_on_the_results": {"notes": ["Relaxed YCl₃: space group C2/m, 8 atoms in the primitive cell, 32.13 Å³ per atom, 2.52 g/cm³", "Neighbours: Y has 6 Cl at 2.64 Å [YCl₆ octahedron, angles 82 to 95°]. Cl1 has 2 Y at 2.64 Å (98° apart). Cl2 has 2 Y at 2.64 Å (98° apart). The shortest Y–Y distance is 3.99 Å.", "The strongest bonds, judged by their lengths, form layers, and the shortest contact between those is Cl–Cl at 3.87 Å.", "Formation energy: −2.689 eV per atom, from hcp Y (space group P6_3/mmc, antiferromagnetic in the lowest state that our search found in r²SCAN0, unlike the real metal) and Cl₂ molecules.", "Magnetism: no moments.", "r²SCAN had relaxed the crystal to 32.09 Å³ per atom.", "Band gap (r²SCAN0): 7.31 eV, indirect, from Γ to the zone-boundary point k = (0, 1, 0). The least direct gap is 7.41 eV, at the zone-boundary point k = (0, 1, 0). On this structure r²SCAN's gap is 5.34 eV, and its least direct gap is 5.42 eV. Here k is in the reciprocal axes of the conventional cell."]}, "run_times": {"this_calculation": ["r²SCAN single point, 3 runs (8 atoms): from 4 s (18 k-points) to 12 s (36 k-points, spin-polarised) on 4 vCPUs (AMD EPYC), summing to 24 s.", "r²SCAN relaxation (8 atoms, 36 k-points, 6 steps): 11 s on 4 vCPUs (AMD EPYC).", "r²SCAN relaxation (8 atoms, 180 k-points, 2 steps): 17 s on 16 vCPUs (Intel Xeon).", "r²SCAN0 relaxation (8 atoms, 18 k-points, 4 steps): 15 s on 16 vCPUs (AMD EPYC).", "r²SCAN single point with band energies, 2 runs (8 atoms, 36 k-points): 5 s (bands at 11 k-points) and 12 s (bands at 97 k-points) on 4 vCPUs (AMD EPYC).", "r²SCAN0 single point with band energies (8 atoms, 3×3×3 k-mesh, bands at 5 k-points): 8 s on 16 vCPUs (AMD EPYC).", "Together these used 14 vCPU-minutes."]}}